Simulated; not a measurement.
{"title": "Selective deposition: a molecule's loss from a full layer of OctPO₃H₂ [octylphosphonic acid] on bare Cu(111), by H₂ [hydrogen]", "notation": "A star marks what is bound to the surface. Where an atom or a bond is called the face's, it may be the layer's.", "scope": "Only a few sorts of loss were searched, and “the by-product” is whatever leaves the layer. The co-reactant has to react within the layer. Any that splits elsewhere on the metal and diffuses in is left out. No other isomer of what leaves was searched.", "series": [{"series": "Selective deposition: a molecule's loss from a layer of OctPO₃H₂ [octylphosphonic acid] on each surface, by H₂ [hydrogen]", "what_changes": "the surface"}, {"series": "Selective deposition: a molecule's loss from a layer of each inhibitor on bare Cu(111), by H₂ [hydrogen]", "what_changes": "the inhibitor"}, {"series": "Selective deposition: a molecule's loss from a layer of OctPO₃H₂ [octylphosphonic acid] on bare Cu(111), by each co-reactant", "what_changes": "the co-reactant"}], "method": {"slab": "The slab was cut from the bulk crystal, with 4 atomic layers. The lowest 2 are held at the bulk's places. Its pattern was then repeated in a wider cell. It carries a layer of PC₈H₁₈O₃ from OctPO₃H₂, held by O–Cu bonds (OctPO₃H₂ → PC₈H₁₈O₃* + ½ H₂), with 8 in the cell, or 5.4 per nm². Learned potentials proposed that packing, and it's full by our own criterion. For each sort of loss up to three molecules were tried, from the half that the potential finds better held (or the nearest pairs, for a disulfide), and the easiest is given. A weaker one may go sooner, and the last ones later. For this record DFT relaxed all but the 54 held atoms of the slab's 348 (Cu₁₀₈P₈C₆₄H₁₄₄O₂₄), in a periodic cell of 13.08 by 13.08 Å at 120° (1.48 nm²) that is 35 Å high.", "dft": "Plane-wave PAW DFT, with a cutoff of 540 eV (around which the plane waves fade out), a 2×2 mesh of k-points shifted from Γ by 0.5 and 0.5 of a step, Gaussian smearing of 0.2 eV and a dipole correction. Each gas is one molecule in a box, at the same cutoff. Structures were converged on r²SCAN+rVV10's own forces, to 0.03 eV/Å unless a doubt says otherwise, by our optimiser, in which a learned potential only chooses the next point. Each energy is then a single point with a search for lower electronic states, magnetic ones included. The values in optB88-vdW, rev-vdW-DF2 and RPBE are such single points on r²SCAN+rVV10's structures, and not those methods' own minima or saddles. RPBE has no dispersion term, so can put a state that dispersion binds, as it does a large adsorbed molecule, far too high.", "search_for_poses": "The bound state is the lowest unreacted one that the searches for reactions met, so only places near the reacting sites were tried.", "search_for_reactions": "The sorts of reaction were chosen by rule, from the molecule's groups and the face's sites. Each was searched with the potential PET-MAD (PET-MAD-S 1.6, learned from r²SCAN without spin), with D3(BJ) added, from many docked starts at a few sites of each kind, by climbing from half-made bonds and by driving them. DFT followed the likeliest paths of the likeliest sorts, going by their tops and by how firmly their products are held. A product is its own path's, and a lower one may lie at another site. A saddle has a negative curvature in DFT, and was followed down on both sides. No barrier was searched for between the gas, the bound state and a path's own start. A lower path, or another reaction altogether, may exist.", "warnings": "The optimiser's points go through the program's interface for dynamics, which can warn of a trajectory's energy whenever the search jumps to an unrelated structure. A real change of electronic state at a given structure shows against its single point, and is then listed as a doubt.", "states": "All of these are r²SCAN+rVV10's, unless a key names another method. An atom's number is its place in the cell, and a bonded neighbour is any atom within about 1.3 times the sum of the covalent radii, which at a saddle can be a mere contact. Energies count from the surface before the step, with any arriving gas far away. An imaginary wavenumber is from DFT's curvature along a direction that the optimiser's model gave, so its size is a lower limit. Where a molecule has no bound empty level, its LUMO is a state of its box. The dipole is the whole cell's, and is positive where its positive end is on top. Lists of vibrations hold the other atoms still, and so can give a smaller imaginary one. Positions are those of the molecule and the atoms that hold it, with the vacuum along +z."}, "known_errors": ["This method's transition states missed our check against measurements: r²SCAN+rVV10 put 18 of 19, mostly of small molecules on silicon and metals, lower against the gas than experiments do, and was off by 0.38 eV on average (76% of their mean size, or 3.7 decades in a rate at 250 °C), and rev-vdW-DF2 by 0.30 eV (59%). A second check judged r²SCAN+rVV10's mean errors by pass marks that we fixed beforehand. Its measurements are mostly of small molecules, and its desorptions mostly of weakly bound ones, near 200 K. The 55 free-energy barriers to desorption from metals were 22% off, mostly too high, which passes, but is no better than guessing one value for all (rev-vdW-DF2 was 30% off, mostly too low, and misses). Without Au and Ag r²SCAN+rVV10's error is 32%, which would miss. The 31 on bare oxides and graphite were 18% off, which passes (rev-vdW-DF2 was 29% off, and misses). The 20 prefactors of desorption were 1.5 decades off, mostly too high, which only just passes, but is no better than guessing one value for all. The 16 free-energy barriers to a first reaction on metals were 26% off, mostly too low, which misses (rev-vdW-DF2 was 26% off, mostly too low, and misses). The 14 free-energy barriers to a layer's decomposition on metals were 51% off, mostly too high, which misses, and is no better than guessing one value for all (rev-vdW-DF2 was 50% off, and misses). The worst was four times too high, in a perfect layer that left its fragments no free site, and 3 more layers gave no value. The 10 chances that a precursor reacts at a collision were 4.2 decades off, too high in 8, which misses, and is no better than guessing one value for all (rev-vdW-DF2 was 4.0 decades off, too high in 8, and misses). About half of those references are our estimates from the dose that saturates a face, whereas the calculation is for its best site. The 12 chances that H₂ or CH₄ reacts at a collision with a metal were 1.6 decades off, too high in 12, which passes (rev-vdW-DF2 was 1.0 decades off, too high in 10, and passes). The 43 full layers' densities were 27% off, which misses. On metals the outcome was right for 42 of 43 molecules that react on heating, and 18 of 27 that leave whole, which misses. Another 5 of its slowest cases hadn't ended. No rate was checked for a precursor of Mo, Ru or Hf, on a native oxide, or for any precursor on a layer.", "Outside the rates, energies are electronic ones, extrapolated to no smearing, with no zero-point, thermal or entropy terms and no spin–orbit coupling. They hold for this slab and coverage, and the slab's size wasn't varied for this case.", "The layer is one small, perfect patch, and its neighbours' rearranging adds noise to every energy. A molecule beside a gap, a step or an earlier loss may go much sooner. One that has made further bonds to the face or to its neighbours, which this layer leaves out, may go much later.", "These are calculated steps on ideal slabs, and no forecast of whether or where a film grows, even where the methods agree. A rule that we built on such steps called 22 of 50 published cases of selective deposition rightly (44%), where always saying “no selectivity” gets 25."], "doubts": ["Some of these results are doubtful; see the notes after them."], "reactions": [{"sort": "the group's replacement by the co-reactant", "equation": "C₈H₁₈O₃P* + H₂ → OctPO₃H₂ + H*", "reacting_bonds": {"where_the_path's_search_began": "at a Cu atom bonded to nine Cu, for the third molecule that was tried", "bonds_to_form": ["H350–O179"], "bonds_to_break": ["H349–H350"], "pairs_that_the_search_drew_together": ["H349–Cu88"], "bonds_free_to_break_or_stay": ["O178–Cu91", "O179–Cu87", "O179–Cu92"]}, "outcome": "One saddle was found on the path.", "doubts": ["Some of these results are doubtful; see the notes after them."], "values": [{"quantity": "energy of the highest saddle, from the reactants apart", "eV": {"r²SCAN+rVV10": 0.91, "optB88-vdW": 1.04, "rev-vdW-DF2": 0.96, "RPBE": 1.27}, "agreement": "The slab's 3 methods with dispersion agree on the sign, and span 0.13 eV, or 14% of r²SCAN+rVV10's value. RPBE, without dispersion, has the same sign as r²SCAN+rVV10."}, {"quantity": "largest rise to a saddle on the path itself", "definition": "The energy of the saddle less that of the adsorbed complex. The path itself starts 0.11 eV above the latter, and no barrier between those two was calculated.", "eV": {"r²SCAN+rVV10": 0.67, "optB88-vdW": 0.63, "rev-vdW-DF2": 0.57, "RPBE": 0.39}, "agreement": "The slab's 3 methods with dispersion span 0.10 eV, or 15% of r²SCAN+rVV10's value."}, {"quantity": "reaction energy with all the products on the surface, from the reactants apart", "eV": {"r²SCAN+rVV10": 0.38, "optB88-vdW": 0.45, "rev-vdW-DF2": 0.38, "RPBE": 0.48}, "agreement": "The slab's 3 methods with dispersion agree on the sign, and span 0.07 eV, or 18% of r²SCAN+rVV10's value. RPBE, without dispersion, has the same sign as r²SCAN+rVV10."}, {"quantity": "reaction energy with the by-product in the gas, from the reactants apart", "eV": {"r²SCAN+rVV10": 1.65, "optB88-vdW": 1.86, "rev-vdW-DF2": 1.17, "RPBE": -3.48}, "agreement": "The slab's 3 methods with dispersion agree on the sign, and span 0.69 eV, or 42% of r²SCAN+rVV10's value. RPBE, without dispersion, has the opposite sign to r²SCAN+rVV10."}, {"quantity": "desorption energy of the by-product, which includes the surface's relaxation afterwards, with no barrier searched for", "eV": {"r²SCAN+rVV10": 1.27, "optB88-vdW": 1.41, "rev-vdW-DF2": 0.79, "RPBE": -3.97}, "agreement": "The slab's 3 methods with dispersion agree on the sign, and span 0.62 eV, or 49% of r²SCAN+rVV10's value. RPBE, without dispersion, has the opposite sign to r²SCAN+rVV10."}], "states": [{"state": "the path's start", "is": "a minimum", "energy_eV": 0.35, "lengths_Å": {"H350–O179": 2.12, "H349–H350": 0.78, "H349–Cu88": 3.3, "O178–Cu91": 2.08, "O179–Cu87": 3.07, "O179–Cu92": 1.95}, "other_bonds_since_the_reactants": "Cu87–H349 and Cu87–H350 formed"}, {"state": "the saddle", "is": "a saddle", "energy_eV": 0.91, "lengths_Å": {"H350–O179": 1.32, "H349–H350": 0.95, "H349–Cu88": 2.03, "O178–Cu91": 2.13, "O179–Cu87": 2.96, "O179–Cu92": 2.09}, "angles_deg": {"H349–H350–O179": 173, "Cu87–O179–H350": 33, "Cu92–O179–H350": 83}, "imaginary_wavenumber_per_cm": 862, "bonded_neighbours_Å": {"Cu87": "H349 1.65, 9 Cu at 2.42 to 2.56", "Cu88": "9 Cu at 2.42 to 2.56", "Cu91": "O178 2.13, 9 Cu at 2.47 to 2.60", "Cu92": "O179 2.09, 9 Cu at 2.46 to 2.56", "O178": "P177 1.52, Cu91 2.13", "O179": "P177 1.55, Cu92 2.09", "H349": "H350 0.95, Cu87 1.65", "H350": "H349 0.95"}, "bader_charges_e": {"Cu87": 0.12, "Cu88": 0.09, "Cu91": 0.19, "Cu92": 0.17, "O178": -1.5, "O179": -1.43, "H349": -0.29, "H350": 0.36}, "work_function_eV": 3.69, "dipole_e_Å": 1.02}, {"state": "the path's end", "is": "a minimum", "energy_eV": 0.38, "lengths_Å": {"H350–O179": 1.0, "H349–H350": 2.16, "H349–Cu88": 1.64, "O178–Cu91": 2.18, "O179–Cu87": 2.99, "O179–Cu92": 2.2}, "bonded_neighbours_Å": {"Cu87": "H349 1.62, 9 Cu at 2.41 to 2.57", "Cu88": "H349 1.64, 9 Cu at 2.39 to 2.57", "Cu91": "O178 2.18, 9 Cu at 2.48 to 2.57", "Cu92": "O179 2.20, 9 Cu at 2.48 to 2.54", "O178": "P177 1.51, Cu91 2.18", "O179": "H350 1.00, P177 1.59, Cu92 2.20", "H349": "Cu87 1.62, Cu88 1.64, Cu85 1.75", "H350": "O179 1.00"}, "bader_charges_e": {"Cu87": 0.13, "Cu88": 0.1, "Cu91": 0.17, "Cu92": 0.14, "O178": -1.51, "O179": -1.46, "H349": -0.29, "H350": 0.66}, "work_function_eV": 3.49, "dipole_e_Å": 1.19, "other_bonds_since_the_reactants": "Cu85–H349 and Cu87–H349 formed"}, {"state": "the surface after the step", "is": "a minimum", "lengths_Å": {"H349–Cu88": 1.7}, "bonded_neighbours_Å": {"Cu87": "H349 1.70, 9 Cu at 2.47 to 2.53", "Cu88": "H349 1.70, 9 Cu at 2.46 to 2.55", "Cu91": "O149 1.98, 9 Cu at 2.51 to 2.54", "Cu92": "H349 1.75, O238 2.13, 9 Cu at 2.46 to 2.60", "H349": "Cu88 1.70, Cu87 1.70, Cu92 1.75"}, "bader_charges_e": {"Cu87": 0.11, "Cu88": 0.11, "Cu91": 0.22, "Cu92": 0.28, "H349": -0.29}, "work_function_eV": 3.66, "dipole_e_Å": 1.05, "other_bonds_since_the_reactants": "Cu82–O119, Cu87–H349, Cu89–O328, Cu90–O148, Cu91–O149, Cu92–O238, Cu92–H349, Cu93–O239 and 2 more formed, and Cu89–O329, Cu90–O299, Cu93–O328, Cu94–O329, Cu95–O149, Cu104–O209 and Cu108–O148 parted"}, {"state": "the leaving gas", "is": "a molecule of PC₈H₁₉O₃", "lengths_Å": {"H350–O179": 0.96}, "bonded_neighbours_Å": {"O178": "P177 1.47", "O179": "H350 0.96, P177 1.60", "H350": "O179 0.96"}, "bader_charges_e": {"O178": -1.54, "O179": -1.4, "H350": 0.61}, "homo_lumo_gap_eV": {"r²SCAN+rVV10": 6.79}}], "vibrations_at_its_top": {"method": "r²SCAN+rVV10, harmonic, with imaginary wavenumbers written as negative", "moving_atoms": "C8H21O4P", "zero_point_energy_less_the_reactants_eV": 0.07, "wavenumbers_per_cm": [3083, 3083, 3076, 3065, 3056, 3040, 3030, 3026, 3016, 3006, 3005, 2999, 2995, 2994, 2984, 2977, 2972, 2971, 2552, 1781, 1494, 1488, 1486, 1480, 1471, 1462, 1461, 1458, 1457, 1417, 1395, 1386, 1386, 1374, 1346, 1333, 1329, 1319, 1316, 1306, 1292, 1284, 1258, 1243, 1215, 1202, 1139, 1130, 1125, 1093, 1079, 1077, 1068, 1062, 1051, 1033, 1015, 1008, 1003, 951, 936, 922, 900, 867, 843, 830, 781, 775, 744, 734, 731, 705, 562, 509, 487, 467, 440, 411, 381, 354, 339, 318, 292, 265, 261, 220, 215, 200, 193, 187, 166, 157, 150, 126, 120, 116, 104, 93, 77, 74, 47, -864]}, "positions_Å": {"the saddle": "Cu87 2.89 2.51 12.03; Cu88 5.06 3.75 12.02; Cu91 2.83 0.00 12.23; Cu92 5.06 1.19 12.12; C169 -0.45 1.80 24.51; C170 0.21 2.50 23.33; C171 0.68 1.54 22.25; C172 1.34 2.23 21.06; C173 1.80 1.26 19.99; C174 2.45 1.93 18.79; C175 2.84 0.95 17.69; C176 3.46 1.67 16.50; P177 3.84 0.68 15.06; O178 2.58 0.22 14.34; O179 4.73 1.56 14.15; O180 4.74 -0.50 15.54; H181 -0.79 2.51 25.26; H182 -1.32 1.22 24.19; H183 0.24 1.10 24.99; H184 -0.49 3.22 22.89; H185 1.06 3.09 23.68; H186 -0.18 0.95 21.89; H187 1.38 0.81 22.68; H188 0.64 2.95 20.62; H189 2.19 2.82 21.41; H190 0.94 0.66 19.65; H191 2.51 0.54 20.43; H192 3.33 2.50 19.11; H193 1.75 2.67 18.37; H194 3.55 0.22 18.09; H195 1.95 0.39 17.38; H196 2.80 2.47 16.15; H197 4.40 2.15 16.79; H198 5.59 -0.57 14.96; H349 3.56 3.31 13.30; H350 3.99 2.55 13.67", "the surface after the step": "Cu87 2.89 2.49 12.14; Cu88 5.02 3.75 12.11; Cu91 2.90 -0.02 12.20; Cu92 5.07 1.29 12.22; H349 4.29 2.58 13.11"}, "notes_on_the_results": {"doubts": ["By the surface after the step, Cu82–O119, Cu100–O208 and Cu102–O298 formed, and Cu94–O329 and Cu104–O209 parted too. The energies include that."]}}], "rates": {"about": "Rates are by transition-state theory, from each named method's energies on r²SCAN+rVV10's structures, with a value for each temperature. The spread is the range of the methods' logarithms. rev-vdW-DF2 and optB88-vdW are close kin, so their agreement shows little. Gases are ideal, with their translation, rigid rotation, symmetry number and spin. Calculated vibrations are r²SCAN+rVV10's harmonic ones, of the whole molecule and of the surface's light atoms that it engages. A small imaginary one counts as real, and any under 50 cm⁻¹ is raised to that. Every site is taken to cover 0.2 nm², to match the calculated one, to ignore its neighbours and to trap each molecule that strikes it while it's empty. Desorption follows from that by detailed balance. “At once” marks a constant over kT/h, about 10¹³ s⁻¹, where this theory fails and no spread is given. A reaction's rate is how fast an unreacted site is converted for good, if that were its only reaction. A layer's group that leaves as a molecule counts as lost only once it's in the gas. The rate includes the wait for a molecule, so it can't exceed the collisions, and methods that all reach that limit may still differ on the barrier. Tunnelling, other conformers and a weakly bound molecule's free gliding are left out, so the spread isn't the whole error. These are single steps on an ideal face, and not rates of growth.", "celsius": [150, 250, 350, 450], "gas_pressure_Pa": 10, "log10_collisions_with_a_site_per_second": [5.3, 5.2, 5.2, 5.1], "reactions": [{"equation": "C₈H₁₈O₃P* + H₂ → OctPO₃H₂ + H*", "vibrations": "calculated", "log10_reverse_rate_constant_per_second": {"r²SCAN+rVV10": [8.1, 9.1, 9.8, 10.3], "rev-vdW-DF2": [7.4, 8.5, 9.3, 9.9], "optB88-vdW": [7.3, 8.5, 9.3, 9.9], "spread": [0.8, 0.6, 0.5, 0.4]}, "desorption_of_its_by_product": {"log10_prefactor_per_second_at_250_C": 23.3, "arrhenius_activation_energy_eV_at_250_C": {"r²SCAN+rVV10": 1.26, "optB88-vdW": 1.39}, "log10_rate_constant_per_second": {"r²SCAN+rVV10": [8.3, 11.2, "at once", "at once"], "rev-vdW-DF2": ["at once", "at once", "at once", "at once"], "optB88-vdW": [6.7, 9.9, 12.0, "at once"]}}, "log10_chance_that_a_colliding_molecule_reacts_before_it_leaves": {"r²SCAN+rVV10": [-13.7, -11.4, -10.0, -8.9], "rev-vdW-DF2": [-14.3, -12.0, -10.5, -9.3], "optB88-vdW": [-15.9, -12.7, -11.1, -9.9], "spread": [2.2, 1.3, 1.1, 1.0]}, "log10_rate_per_site_per_second": {"r²SCAN+rVV10": [-8.5, -6.2, -4.8, -3.8], "rev-vdW-DF2": [-9.0, -6.8, -5.3, -4.2], "optB88-vdW": [-10.6, -7.5, -5.9, -4.7], "spread": [2.1, 1.3, 1.1, 0.9]}}]}, "notes_on_the_results": {"doubts": ["The layer is crowded, in that its weakest molecule gains 0.4 eV less than a lone one in r²SCAN+rVV10. Any one molecule's loss can relieve that, so a fast loss may only thin the layer.", "No bound state of the whole molecule was found."]}, "run_times": ["r²SCAN+rVV10 relaxation, with the learned potential PET-MAD choosing the steps, 6 runs (319 to 350 atoms): 303 to 3,079 s each on 32 vCPUs (AMD EPYC, Intel Xeon).", "r²SCAN+rVV10 single point, with a search for lower electronic states, 9 runs (319 to 350 atoms): 1,131 to 4,589 s each on 32 vCPUs (AMD EPYC, Intel Xeon).", "r²SCAN+rVV10 relaxation of a molecule in the DFT code, with the learned potential PET-MAD choosing the steps (2 atoms): 13 s on 8 vCPUs (AMD EPYC).", "r²SCAN+rVV10 single point of a molecule in the DFT code, with a search for lower electronic states (2 atoms): 18 s on 8 vCPUs (AMD EPYC).", "search for the step's paths with the learned potential PET-MAD and D3(BJ) (350 atoms): 11,872 s on 32 vCPUs (AMD EPYC).", "r²SCAN+rVV10 search for saddles and their ends in the DFT code, with the learned potential PET-MAD choosing the steps (350 atoms): 2,812 s on 32 vCPUs (AMD EPYC).", "r²SCAN+rVV10 relaxation of a molecule in the DFT code, with the learned potential PET-MAD choosing the steps (31 atoms): 76 s on 16 vCPUs (Intel Xeon).", "r²SCAN+rVV10 single point of a molecule in the DFT code, with a search for lower electronic states (31 atoms): 56 s on 16 vCPUs (AMD EPYC).", "anneals by molecular dynamics, and relaxations with a learned potential, and not DFT (319 atoms): 79 s on one shared H100.", "rev-vdW-DF2 single point of a molecule in the DFT code, with a search for lower electronic states (2 atoms): 10 s on 8 vCPUs (AMD EPYC).", "optB88-vdW single point of a molecule in the DFT code, with a search for lower electronic states (2 atoms): 10 s on 8 vCPUs (AMD EPYC).", "RPBE single point of a molecule in the DFT code, with a search for lower electronic states (2 atoms): 6 s on 8 vCPUs (AMD EPYC).", "rev-vdW-DF2 single point of a molecule in the DFT code, with a search for lower electronic states (31 atoms): 98 s on 16 vCPUs (Intel Xeon).", "optB88-vdW single point of a molecule in the DFT code, with a search for lower electronic states (31 atoms): 26 s on 16 vCPUs (AMD EPYC).", "RPBE single point of a molecule in the DFT code, with a search for lower electronic states (31 atoms): 18 s on 16 vCPUs (AMD EPYC).", "rev-vdW-DF2 single point, with a search for lower electronic states (348 atoms): 945 s on 32 vCPUs (Intel Xeon).", "optB88-vdW single point, with a search for lower electronic states (348 atoms): 825 s on 32 vCPUs (Intel Xeon).", "RPBE single point, with a search for lower electronic states (348 atoms): 909 s on 32 vCPUs (Intel Xeon).", "rev-vdW-DF2 single points on 4 structures in the DFT code, with a search for lower electronic states (350 atoms): 5,734 s on 32 vCPUs (Intel Xeon).", "optB88-vdW single points on 4 structures in the DFT code, with a search for lower electronic states (350 atoms): 4,867 s on 32 vCPUs (Intel Xeon).", "RPBE single points on 4 structures in the DFT code, with a search for lower electronic states (350 atoms): 5,631 s on 32 vCPUs (Intel Xeon).", "r²SCAN+rVV10 force constants by finite differences in the DFT code, 16 runs (319 to 350 atoms): 456 to 11,599 s each on 32 vCPUs (AMD EPYC, Intel Xeon).", "r²SCAN+rVV10 force constants by finite differences in the DFT code (2 atoms): 25 s on 8 vCPUs (AMD EPYC).", "r²SCAN+rVV10 force constants by finite differences in the DFT code (31 atoms): 2,300 s on 16 vCPUs (Intel Xeon)."]}